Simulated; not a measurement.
{"formula": "TbPtSb", "space_group": "F-43m", "property": "elastic stiffness", "method": {"name": "r²SCAN, from the stresses under strains of about 1% with the atoms relaxed, at 0 K", "program": "our DFT code", "known_error": "In our tests of r²SCAN on semiconductors and insulators without moments, the bulk modulus was typically 6% from the measured one (167 crystals), and the shear modulus 4%, mostly too high (57)."}, "notes": ["The constants are the independent ones, in Voigt's notation.", "The first three moduli are a polycrystal's, as Hill's means of Reuss's and Voigt's bounds, and they give the sound speeds and the Debye temperature. The hydrostatic bulk modulus is a single crystal's, in the limit of zero pressure. The minimum conductivity is Cahill's estimate of what vibrations alone would carry in the same solid fully disordered, at high temperature, and isn't the crystal's.", "An elastically stable crystal can still have unstable vibrations.", "With 4f held in the core, any softening from those electrons' order or their response to a strain is left out. In our tests on 19 such crystals of trivalent lanthanides, eight of them elements, the bulk modulus was typically 4% from the measured one.", "The values leave out spin–orbit coupling.", "The remaining notes are on the crystal's structure and ground state.", "Tb is calculated as trivalent, with its 4f electrons held in the core, so their moment and levels are left out. Its PAW file is pslibrary's, regenerated with an added f projector that was set by agreement with VASP.", "The ground state's band edges weren't searched for again with spin–orbit coupling, so its gap with that may be too wide. The ground state's two gaps alone don't show whether spin–orbit coupling has inverted the bands.", "With spin–orbit coupling a gap in r²SCAN is usually too narrow, unless the bands are inverted, so it needn't be nearer the real one than the gap without.", "The ground state's values with spin–orbit coupling are our DFT code's without it, plus the changes that VASP finds in r²SCAN, since our DFT code can't add it with our PAW files that hold 4f electrons in the core."], "caution": "The crystal's structure or ground state is in some doubt; see the notes after the results.", "structure": {"cell": {"a": 6.59}, "sites": [["Tb", "4a", 0, 0, 0], ["Pt", "4c", 0.25, 0.25, 0.25], ["Sb", "4b", 0.5, 0.5, 0.5]], "relaxed_in": "r²SCAN", "starting_structure": "a calculated one from the Materials Project"}, "values": {"bulk_modulus_GPa": 109, "shear_modulus_GPa": 52.7, "young_modulus_GPa": 136, "poisson_ratio": 0.29, "elastically_stable": true, "elastic_constants_GPa": {"C11": 179, "C12": 73.3, "C44": 52.5}, "density_g_per_cm3": 11.0, "hydrostatic_bulk_modulus_GPa": 109, "bulk_modulus_bounds_GPa": [109, 109], "shear_modulus_bounds_GPa": [52.7, 52.7], "universal_anisotropy_index": 0.0, "bulk_over_shear_modulus": 2.06, "young_moduli_along_x_y_z_GPa": [137, 137, 137], "linear_compressibilities_along_x_y_z_per_TPa": [3.07, 3.07, 3.07], "longitudinal_sound_speed_km_per_s": 4.03, "transverse_sound_speed_km_per_s": 2.18, "mean_sound_speed_km_per_s": 2.44, "debye_temperature_K": 252, "minimum_lattice_thermal_conductivity_W_per_m_K": 0.56}, "ground_state": {"method": "r²SCAN", "program": "our DFT code", "energy_above_hull_meV_per_atom": 0, "magnetic_order_without_4f_moments": "none"}, "notes_on_the_results": {"notes": ["The remaining notes are on the crystal's structure and ground state.", "Without spin–orbit coupling, a narrow gap in r²SCAN of a compound of Sb, Te, Hg or Tl can be too wide as well as too narrow."]}, "run_times": {"this_property": ["Our DFT code, r²SCAN relaxation in a fixed cell for the elastic constants, 2 runs (3 atoms, 16×16×16 k-mesh, 5 steps): 60 to 73 s each on 16 vCPUs (AMD EPYC)."]}}